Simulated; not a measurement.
{"formula": "CaAl2SiO6", "space_group": "P2/c", "property": "refractive index and optical absorption", "method": {"name": "r²SCAN by independent particles, moved to HSE06's gap, without excitons, local fields, phonons or spin–orbit coupling", "program": "dft", "known_error": "In our tests on 54 crystals with direct gaps over 1.2 eV, it missed the refractive index measured below the gap by 3% on average, while Abbe numbers were about a quarter too high, and absorption near the edge was often only half the measured."}, "notes": ["The onsets share the error of HSE06's gap. In our tests on 19 crystals other than halides to which it gave over 6 eV, HSE06 missed the measured gap, mostly an edge of absorption, by 0.65 eV on average, and was usually too narrow.", "The remaining notes are on the crystal's structure and ground state.", "The gap in r²SCAN is typically 20 to 30% too narrow, by our tests."], "values": {"refractive_index_at_long_wavelengths": 1.69, "electronic_permittivity": 2.85, "refractive_index_at_589_nm": 1.7, "refractive_index_at_589_nm_by_polarisation": {"at 50° from a": 1.69, "along b": 1.7, "at 35° from c": 1.72}, "birefringence_at_long_wavelengths": 0.027, "birefringence_at_589_nm": 0.028, "abbe_number": 73, "onset_of_direct_absorption_at_1_per_μm_eV": 6.9, "onset_above_band_gap_eV": 0.3, "onset_of_direct_absorption_at_10_per_μm_eV": 7.86, "direct_absorption_at_589_nm_per_μm": 0, "efficiency_of_an_ideal_solar_cell_0.5_μm_thick_by_direct_absorption_percent": 0.0}, "measured": ["Measured on CaAl2SiO6 (clinopyroxene, C2/c): refractive index 1.71 (at 589 nm, least principal value).", "Measured on CaAl2SiO6 (clinopyroxene, C2/c): refractive index 1.735 (at 589 nm, greatest principal value)."], "structure": {"cell": {"a": 5.275, "b": 8.659, "c": 9.599, "beta": 105.65}, "sites": [["Ca", "2e", 0, 0.0575, 0.25], ["Ca", "2f", 0.5, 0.4356, 0.25], ["Al", "2e", 0, 0.6611, 0.25], ["Al", "2f", 0.5, 0.8443, 0.25], ["Al", "4g", 0.3231, 0.1529, 0.0341], ["Si", "4g", 0.1745, 0.3475, 0.4576], ["O", "4g", 0.1185, 0.2759, 0.1046], ["O", "4g", 0.1949, 0.4872, 0.8825], ["O", "4g", 0.2323, 0.1776, 0.8464], ["O", "4g", 0.2638, 0.342, 0.6356], ["O", "4g", 0.303, 0.0212, 0.6164], ["O", "4g", 0.3665, 0.2356, 0.3938]], "relaxed_in": "r²SCAN", "starting_structure": "a calculated one from the Open Quantum Materials Database"}, "ground_state": {"method": "r²SCAN", "program": "dft", "energy_above_hull_meV_per_atom": 21, "magnetic_order": "none"}, "notes_on_the_results": {"notes": ["Every transition is moved up by 1.02 eV, which makes the least direct gap 6.60 eV, as in HSE06. That is also its band gap.", "The transition across r²SCAN's least direct gap, at Γ, is weak: its Kane energy 2|p|²/m is 0.81 eV, as a mean over polarisations. The first transition at that point whose mean Kane energy is 1 eV or more lies 0.33 eV higher.", "Some polarisation reaches 1 per μm at 6.64 eV, and at 7.28 eV all of them do, a spread of 0.64 eV. The first polarisation lies at 48° from c and the last along b, 90° apart.", "Up to 14 eV, the mean ε₂, smoothed by 0.1 eV, has a peak of 3.7 at 10.8 eV."]}, "run_times": {"this_property": ["HSE06 single point with band energies (40 atoms, 16 k-points, bands at 4 k-points): 30 s on 16 vCPUs (Intel Xeon).", "r²SCAN single point with independent-particle optics (40 atoms, 54 k-points, 239 bands, k·p interpolation between the k-points): 58 s on 16 vCPUs (AMD EPYC).", "r²SCAN single point with independent-particle optics (40 atoms, 54 k-points, 1 k-point for the optics, 92 empty bands): 20 s on 16 vCPUs (AMD EPYC).", "Together these used 29 vCPU-minutes."]}}